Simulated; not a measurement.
{"material": "amorphous SiO₂/largely crystalline HfO₂ with an oxide layer of 75% Tm and 25% C", "family": "dipole layers between amorphous silica and largely crystalline hafnia", "design": {"dopant": "Tm", "codopant": "C", "share": 25}, "added_cations_1e14_per_cm2": {"C": 1.81, "Tm": 5.44}, "method": "Learned potentials made this structure. NEP89 quenched the two films, and PET-MAD relaxed them, and then, with every mass set to 25 u, melted the middle of the stack at 5000 K, held it at 3200 K for 4.5 ps, cooled it to 1400 K in 9 ps and then to 100 K, and relaxed it. r²SCAN in our DFT code at 500 eV (PAW, Γ point, dipole correction) then relaxed it for up to 12 steps, towards 0.12 eV/Å. Atoms tagged 0 stayed where the potentials put them, and those tagged 2 moved as one body. The undoped stacks' and crystalline oxides' values were calculated beforehand in our DFT code, with the same PAW files. A threshold shift is the vacuum step of a blank, which is the same stack with a layer of HfO₂, less this stack's. The learned potential is poor for open 4f shells, so it melted Lu in place of Tm, and only the DFT relaxation tells the two apart. There Tm is trivalent, with its 4f electrons held in the core, so their levels are left out of the gap. In trials with C alone, no chain of bonds joined the silica to the hafnia in 12 of 16 cells. The shift of such a cell is that of two separate faces with the oxide between them, and not of a bonded gate stack. About half of the carbon was free CO₂.", "check_against_measurements": "This method missed its check: for six elements, differences between mean shifts were 0.32 V off, where 0.25 was allowed and predicting no change gives 0.44. That supports a large change's direction, and not its size. The other quantities are unchecked. No measured shift was compared for C. No measured shift was compared for Tm.", "limits": "There is no silicon channel, gate metal or fixed charge, and the layer was put at the interface by hand. The potentials have no explicit long-range electrostatics. PET-MAD's energies favour large dipoles more than r²SCAN's do, so it probably exaggerates differences between layers. The slab's free faces can set its gap. The melt's height is fixed by an assumed volume for each oxide, which the added thickness mostly repeats.", "note": "This is one small glass. Its step scatters from glass to glass by 0.6 to 1.2 V, depending on the layer, so only the mean of many is a prediction. A state's shares are as our DFT code divides it among the atoms, and another division would give other shares.", "caution": "Some of these results are doubtful; see the notes after them.", "zero_of_the_shifts": "The blank only adds HfO₂ to HfO₂, which should shift nothing, yet its vacuum step lies 0.26 ± 0.05 V from that of the stack with no layer, for an unknown cause. So the zero of these shifts is unsure by about that much, and those from the blank were mostly more negative than the measured ones.", "threshold_shift_of_all_cells_V": {"mean": -0.318, "standard_error": 0.092, "cells": 124, "mean_from_the_stack_with_no_layer": -0.047}, "r2SCAN": {"vacuum_step_hafnia_less_silica_eV": -0.805, "slab_gap_eV": 4.227, "highest_filled_state_shares": {"Si": 0.0, "O": 0.94, "Hf": 0.03, "Tm": 0.02, "C": 0.0}, "lowest_empty_state_shares": {"Si": 0.05, "O": 0.57, "Hf": 0.11, "Tm": 0.25, "C": 0.01}, "threshold_shift_V": -0.722, "largest_force_left_eV_per_angstrom": 0.044, "dopants": {"C": {"effective_coordination_number": 2.97, "oxygen_bond_angstrom": 1.281, "share_of_its_oxygens_on_Si": 0.17, "share_of_its_oxygens_on_Hf": 0.33}, "Tm": {"effective_coordination_number": 5.14, "oxygen_bond_angstrom": 2.21, "share_of_its_oxygens_on_Si": 0.3, "share_of_its_oxygens_on_Hf": 0.7}}, "Si_O_Si_bridges": 43, "oxygens_on_one_Si": 10, "O_O_bonds": 0}, "structure_from_the_learned_potentials": {"cell_angstrom": [10.5, 10.5, 30.0], "elements": "Si Si O O Si O Si O Si Si O O O O O O Si O O Si O O Si O O O O O Si O O O O Si O O Si Si O O Si O Si Si O O Si Si O O O O O O Si O O O O O O O Si O O Si O Si Si O O Si O O O Hf Hf O Hf Hf O Hf Hf O O O O O O Hf O O O O O O O O O Hf Hf O O O Hf Hf O O O Hf O O O O Hf O Hf O O Hf Hf O Hf Hf Hf Hf O O O O O Hf O Hf O O O O O Hf O O O Hf Tm O C O O O C Tm O O O Tm Tm Tm O O O O O Tm O", "tags": "101011110001111000100001101100000001100111100011101010011100011000010001112212221112122122111221222121121112122221211122121121211122221121211122111111111111111111111", "positions_angstrom": [[1.192, 3.208, 12.34], [3.743, 7.962, 6.482], [1.548, 7.191, 12.421], [6.683, 7.696, 8.377], [0.366, 6.191, 11.967], [1.363, 8.039, 9.667], [5.538, 8.367, 11.61], [2.708, 5.634, 9.563], [7.82, 4.75, 7.536], [2.595, 2.684, 7.812], [5.491, 1.182, 6.649], [2.672, 8.587, 14.419], [9.158, 8.947, 14.436], [4.366, 10.219, 15.921], [5.836, 9.69, 10.677], [7.615, 5.301, 9.054], [2.109, 6.927, 8.792], [10.08, 1.79, 8.648], [6.0, 7.0, 10.738], [6.416, 6.373, 9.262], [4.412, 10.348, 8.611], [3.906, 3.559, 8.131], [4.159, 0.345, 7.074], [0.846, 0.193, 10.306], [6.294, 8.396, 12.999], [9.396, 4.462, 7.372], [5.316, 3.084, 12.911], [4.465, 1.38, 10.961], [6.806, 7.455, 6.766], [1.114, 6.364, 7.66], [6.284, 1.548, 9.145], [2.072, 2.208, 9.248], [2.573, 7.153, 5.63], [4.028, 4.717, 9.252], [5.128, 5.672, 8.599], [0.322, 2.611, 11.115], [10.253, 7.847, 9.791], [6.64, 1.864, 7.58], [7.368, 5.939, 6.51], [2.739, 2.791, 12.28], [2.483, 8.462, 12.772], [1.033, 4.787, 12.211], [0.111, 10.035, 11.576], [9.496, 8.738, 6.838], [3.752, 9.564, 6.182], [1.523, 3.654, 7.138], [3.677, 8.792, 15.828], [0.669, 1.715, 9.825], [4.446, 4.041, 10.651], [0.493, 5.216, 5.442], [9.626, 6.496, 13.046], [6.892, 3.44, 7.303], [9.484, 0.456, 12.207], [9.544, 8.254, 8.399], [1.056, 6.641, 6.068], [10.207, 6.348, 10.476], [9.782, 8.755, 11.029], [1.329, 9.673, 12.654], [3.296, 7.754, 8.047], [2.926, 1.389, 6.921], [8.011, 1.134, 7.182], [3.858, 8.42, 11.935], [4.277, 2.813, 11.72], [10.473, 7.84, 5.885], [5.292, 7.533, 6.15], [9.605, 1.288, 7.154], [10.063, 10.273, 6.772], [5.257, 0.477, 9.868], [0.107, 3.94, 6.434], [7.954, 8.522, 6.296], [10.096, 2.412, 6.046], [9.932, 2.446, 14.836], [0.547, 0.346, 18.783], [8.334, 7.11, 19.336], [1.878, 3.955, 22.741], [8.597, 0.454, 24.122], [9.856, 0.445, 20.438], [4.596, 7.459, 22.547], [3.351, 0.456, 24.132], [6.012, 2.205, 23.022], [5.577, 4.023, 18.775], [1.938, 9.361, 18.86], [8.539, 0.237, 13.927], [9.848, 3.958, 22.536], [8.624, 9.472, 20.075], [9.847, 0.457, 22.54], [4.647, 2.209, 24.498], [5.85, 9.097, 20.792], [4.596, 0.46, 22.544], [0.764, 5.706, 23.022], [10.175, 5.745, 17.432], [9.81, 3.498, 16.02], [6.563, 4.665, 15.971], [9.846, 7.457, 22.537], [1.877, 7.458, 22.742], [2.884, 5.955, 17.166], [9.895, 2.208, 24.496], [7.455, 9.207, 24.546], [7.454, 5.702, 24.551], [6.912, 2.529, 19.184], [6.012, 9.206, 23.024], [0.547, 2.205, 20.906], [5.44, 7.311, 18.709], [2.204, 2.206, 24.558], [9.941, 7.569, 20.363], [7.063, 8.606, 19.069], [0.492, 3.811, 18.833], [2.205, 9.206, 24.557], [0.597, 9.275, 20.909], [3.349, 7.456, 24.134], [7.126, 0.456, 22.731], [4.597, 3.963, 22.547], [1.876, 0.456, 22.744], [3.33, 9.056, 20.286], [0.764, 2.206, 23.026], [3.365, 2.149, 20.682], [8.292, 4.32, 17.021], [0.14, 5.671, 20.809], [9.896, 9.202, 24.497], [8.6, 7.452, 24.123], [9.772, 3.816, 20.357], [7.453, 2.203, 24.545], [4.5, 0.459, 20.315], [4.484, 7.326, 20.493], [0.763, 9.205, 23.025], [1.721, 5.517, 18.631], [7.127, 3.956, 22.732], [3.097, 5.904, 20.202], [7.112, 9.14, 17.163], [5.607, 5.675, 20.991], [7.123, 7.454, 22.738], [3.349, 3.956, 24.133], [9.895, 5.703, 24.493], [8.6, 3.953, 24.121], [6.845, 10.409, 14.769], [10.15, 0.824, 15.189], [4.646, 5.707, 24.508], [5.798, 2.295, 20.895], [2.203, 5.706, 24.553], [4.325, 4.022, 20.372], [8.581, 2.022, 20.259], [8.432, 6.518, 16.403], [4.648, 9.208, 24.503], [6.009, 5.704, 23.03], [4.935, 5.791, 17.244], [2.339, 8.912, 16.853], [9.641, 6.741, 16.825], [8.263, 4.212, 19.02], [7.581, 6.151, 13.868], [0.596, 2.795, 13.782], [8.526, 5.774, 13.105], [7.006, 8.169, 15.003], [4.817, 7.605, 15.837], [8.413, 2.367, 14.167], [10.254, 7.828, 16.629], [1.917, 2.16, 19.159], [6.874, 3.912, 13.922], [6.146, 0.468, 16.696], [7.39, 2.363, 17.213], [3.219, 0.484, 18.709], [8.431, 4.675, 12.496], [3.014, 3.886, 18.791], [6.014, 0.614, 18.904], [0.568, 9.262, 15.324], [1.004, 7.513, 19.058]]}, "structure_after_r2SCAN": {"cell_angstrom": [10.5, 10.5, 30.0], "elements": "Si Si O O Si O Si O Si Si O O O O O O Si O O Si O O Si O O O O O Si O O O O Si O O Si Si O O Si O Si Si O O Si Si O O O O O O Si O O O O O O O Si O O Si O Si Si O O Si O O O Hf Hf O Hf Hf O Hf Hf O O O O O O Hf O O O O O O O O O Hf Hf O O O Hf Hf O O O Hf O O O O Hf O Hf O O Hf Hf O Hf Hf Hf Hf O O O O O Hf O Hf O O O O O Hf O O O Hf Tm O C O O O C Tm O O O Tm Tm Tm O O O O O Tm O", "tags": "101011110001111000100001101100000001100111100011101010011100011000010001112212221112122122111221222121121112122221211122121121211122221121211122111111111111111111111", "positions_angstrom": [[1.146, 3.152, 12.33], [3.743, 7.962, 6.482], [1.512, 7.14, 12.307], [6.683, 7.696, 8.377], [0.338, 6.122, 11.906], [1.353, 8.031, 9.66], [5.484, 8.348, 11.577], [2.706, 5.631, 9.554], [7.82, 4.75, 7.536], [2.595, 2.684, 7.812], [5.491, 1.182, 6.649], [2.587, 8.451, 14.327], [9.087, 8.867, 14.345], [4.226, 10.074, 15.777], [5.835, 9.682, 10.67], [7.615, 5.301, 9.054], [2.109, 6.927, 8.792], [10.08, 1.79, 8.648], [5.973, 6.987, 10.72], [6.416, 6.373, 9.262], [4.412, 10.348, 8.611], [3.906, 3.559, 8.131], [4.159, 0.345, 7.074], [0.828, 0.159, 10.274], [6.211, 8.337, 12.972], [9.396, 4.462, 7.372], [5.249, 3.009, 12.891], [4.428, 1.357, 10.925], [6.806, 7.455, 6.766], [1.114, 6.364, 7.66], [6.284, 1.548, 9.145], [2.072, 2.208, 9.248], [2.573, 7.153, 5.63], [4.028, 4.717, 9.252], [5.128, 5.672, 8.599], [0.283, 2.577, 11.094], [10.245, 7.804, 9.774], [6.64, 1.864, 7.58], [7.368, 5.939, 6.51], [2.69, 2.734, 12.25], [2.427, 8.409, 12.688], [1.005, 4.734, 12.22], [0.064, 9.998, 11.53], [9.496, 8.738, 6.838], [3.752, 9.564, 6.182], [1.523, 3.654, 7.138], [3.573, 8.628, 15.728], [0.671, 1.691, 9.818], [4.418, 4.025, 10.65], [0.493, 5.216, 5.442], [9.586, 6.442, 12.966], [6.892, 3.44, 7.303], [9.427, 0.418, 12.132], [9.544, 8.254, 8.399], [1.056, 6.641, 6.068], [10.202, 6.286, 10.405], [9.751, 8.701, 11.004], [1.272, 9.621, 12.61], [3.296, 7.754, 8.047], [2.926, 1.389, 6.921], [8.011, 1.134, 7.182], [3.803, 8.402, 11.849], [4.218, 2.777, 11.69], [10.473, 7.84, 5.885], [5.292, 7.533, 6.15], [9.605, 1.288, 7.154], [10.063, 10.273, 6.772], [5.258, 0.468, 9.863], [0.107, 3.94, 6.434], [7.954, 8.522, 6.296], [10.096, 2.412, 6.046], [9.832, 2.349, 14.745], [0.4, 0.138, 18.604], [8.197, 6.917, 19.162], [1.724, 3.753, 22.575], [8.443, 0.252, 23.957], [9.715, 0.244, 20.272], [4.442, 7.258, 22.382], [3.196, 0.254, 23.966], [5.857, 2.003, 22.856], [5.437, 3.848, 18.612], [1.798, 9.16, 18.754], [8.44, 0.136, 13.832], [9.694, 3.756, 22.371], [8.484, 9.267, 19.932], [9.693, 0.255, 22.375], [4.492, 2.007, 24.333], [5.717, 8.899, 20.628], [4.442, 0.258, 22.379], [0.61, 5.504, 22.857], [10.04, 5.627, 17.301], [9.647, 3.437, 15.886], [6.452, 4.583, 15.859], [9.691, 7.255, 22.372], [1.723, 7.256, 22.576], [2.696, 5.79, 16.98], [9.741, 2.006, 24.331], [7.301, 9.005, 24.38], [7.3, 5.5, 24.386], [6.781, 2.367, 19.054], [5.857, 9.004, 22.859], [0.42, 1.998, 20.731], [5.303, 7.117, 18.554], [2.05, 2.004, 24.392], [9.8, 7.37, 20.202], [6.923, 8.412, 18.925], [0.333, 3.615, 18.647], [2.051, 9.005, 24.391], [0.465, 9.084, 20.736], [3.195, 7.254, 23.968], [6.972, 0.254, 22.565], [4.442, 3.761, 22.381], [1.722, 0.254, 22.578], [3.196, 8.863, 20.16], [0.61, 2.004, 22.86], [3.23, 1.964, 20.5], [8.156, 4.218, 16.949], [0.002, 5.471, 20.64], [9.742, 9.0, 24.331], [8.446, 7.25, 23.958], [9.652, 3.613, 20.201], [7.299, 2.002, 24.38], [4.368, 0.27, 20.156], [4.342, 7.13, 20.336], [0.609, 9.003, 22.86], [1.565, 5.334, 18.453], [6.973, 3.754, 22.566], [2.963, 5.719, 20.014], [6.965, 9.006, 17.034], [5.462, 5.477, 20.827], [6.969, 7.252, 22.573], [3.195, 3.754, 23.967], [9.741, 5.501, 24.328], [8.445, 3.751, 23.956], [6.767, 10.296, 14.684], [10.039, 0.739, 15.122], [4.492, 5.505, 24.343], [5.66, 2.118, 20.736], [2.049, 5.505, 24.387], [4.179, 3.844, 20.204], [8.457, 1.824, 20.076], [8.306, 6.429, 16.28], [4.494, 9.006, 24.337], [5.855, 5.502, 22.864], [4.758, 5.589, 17.106], [2.249, 8.715, 16.757], [9.516, 6.637, 16.705], [8.11, 4.06, 18.932], [7.525, 6.079, 13.739], [0.553, 2.696, 13.755], [8.495, 5.705, 13.004], [6.94, 8.036, 14.961], [4.71, 7.448, 15.735], [8.346, 2.263, 14.021], [10.128, 7.726, 16.531], [1.787, 1.963, 18.962], [6.841, 3.852, 13.837], [5.997, 0.36, 16.566], [7.266, 2.255, 17.069], [3.099, 0.27, 18.558], [8.433, 4.6, 12.401], [2.88, 3.714, 18.602], [5.895, 0.453, 18.765], [0.486, 9.166, 15.237], [0.878, 7.314, 18.92]]}, "notes_on_the_results": {"known_limit": "Where our DFT code holds a lanthanide's 4f shell in the core, it uses pslibrary's PAW files with an added f projector. That projector was set by agreement with VASP, so a repeat in VASP isn't wholly independent. "}, "run_times": ["melt and quench of 2 cells with the learned potential PET-MAD, 64 runs (165 atoms): 2,733 to 6,020 s each on 4 vCPUs (AMD EPYC).", "r²SCAN relaxation in our DFT code, 126 runs (165 atoms): 150 to 1,183 s each on 16 vCPUs (AMD EPYC, Intel Xeon).", "HSE06 single point in our DFT code, 4 runs (165 atoms): 540 to 1,807 s each on 16 vCPUs (AMD EPYC, Intel Xeon)."]}